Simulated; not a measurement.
{"formula": "AgSnSeF", "space_group": "P4/nmm", "property": "band gap under pressure", "method": {"name": "r²SCAN, from cells of slightly less and more volume with the shape and atoms relaxed, at 0 K", "program": "dft", "known_error": "In our tests of r²SCAN on nine mostly stiff crystals without moments, the gap's dE/d ln V was on average 1.0 eV from the measured one and its dE/dP 7 meV per GPa, though a soft crystal's error per GPa can be many times that."}, "notes": ["The slopes leave out spin–orbit coupling, which can change them.", "The remaining notes are on the crystal's structure and ground state.", "r²SCAN puts Cu's and Ag's filled d levels too high, so such a compound's gap is typically 0.6 to 1.1 eV too narrow, and can close."], "caution": "Some of these results are doubtful; see the notes after them.", "structure": {"origin_choice": 2, "cell": {"a": 4.059, "c": 9.476}, "sites": [["Ag", "2a", 0.75, 0.25, 0], ["Sn", "2c", 0.25, 0.25, 0.3452], ["Se", "2c", 0.25, 0.25, 0.7984], ["F", "2b", 0.75, 0.25, 0.5]], "relaxed_in": "r²SCAN", "starting_structure": "a calculated one from the Open Quantum Materials Database"}, "values": {"gap_slope_with_pressure_meV_per_GPa": 18.3, "gap_slope_with_log_volume_eV": -1.17, "least_direct_gap_slope_with_log_volume_eV": 1.08, "hydrostatic_bulk_modulus_GPa": 63.7}, "ground_state": {"method": "r²SCAN", "program": "dft", "energy_above_hull_meV_per_atom": 88, "band_gap_eV": 1.22, "band_gap_with_spin_orbit_eV": 1.19, "magnetic_order": "none"}, "notes_on_the_results": {"notes": ["With 2% less and more volume (steps of 0.02 in ln V), and the shape and atoms relaxed, the pressure changes by +1.33 and −1.22 GPa, which is a bulk modulus of 63.7 GPa. Each 1% of volume changes a by 0.25% and c by 0.50%.", "The r²SCAN gap changes by +24 meV when squeezed and by −23 meV when stretched, so dE/d ln V is −1.17 eV and dE/dP is 18.3 meV per GPa.", "The least direct gap changes by −22 meV when squeezed and by +21 meV when stretched, so its dE/d ln V is 1.08 eV and its dE/dP is −17.0 meV per GPa.", "A small strain leads to a lower energy, so the structure may be unstable, and these results are for it with its symmetry kept."]}, "run_times": {"this_property": ["r²SCAN relaxation in a fixed cell, 7 runs (8 atoms, 256 k-points): from 13 s (1 step) to 21 s (3 steps) on 4 vCPUs (AMD EPYC), summing to 1.8 min.", "r²SCAN single point with band energies, 3 runs (8 atoms, 64 k-points, bands at 56 k-points): 9 to 12 s each on 4 vCPUs (AMD EPYC), summing to 32 s.", "Together these used 9.3 vCPU-minutes."]}}